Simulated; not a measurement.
{"formula": "Sm5Nb2O12", "space_group": "C2/m", "property": "effective masses", "method": {"name": "r²SCAN without spin–orbit coupling or phonons, as the bare bands' conductivity masses, averaged over each edge's carriers at 300 K", "program": "Our DFT code and BoltzTraP2 26.3.1"}, "notes": ["A carrier's mass is the harmonic mean over directions.", "The distance to the next band is the least at one k-point, among the states within 0.1 eV of the edge.", "Real 4f levels, which are left out, can lie within the gap, and then take the place of a band edge.", "The moments are held in their order, which a real crystal may have lost at 300 K. Another order, even of nearly the same energy, can halve or double a heavy mass.", "Values are capped at 50 mₑ. A heavier mass is only rough, and the interpolation's noise can make it far too light.", "The remaining notes are on the crystal's structure and ground state.", "Sm is calculated as trivalent, with its 4f electrons held in the core, so their moment and levels are left out. Its PAW file is pslibrary's, regenerated with an added f projector that was set by agreement with VASP.", "Sm's empty 4f level may really lie below the conduction band, and narrow the gap.", "r²SCAN can choose the wrong magnetic order, or give one to a crystal that really has none."], "caution": "Some of these results are doubtful; see the notes after them.", "values": {"electron_mass_mₑ": 5.0, "electron_masses_by_direction_mₑ": {"along b": 2.7, "along c": 4.4, "normal to the bc plane": "over 50"}, "electron_density_of_states_mass_mₑ": 11, "effective_density_of_conduction_states_at_300_K_per_cm3": 9.1e+20, "distance_to_the_next_conduction_band_of_its_spin_eV": 0.4, "hole_mass_mₑ": 8.0, "hole_masses_by_direction_mₑ": {"along b": 3.2, "along c": 18, "normal to the bc plane": "over 50"}, "hole_density_of_states_mass_mₑ": 11, "effective_density_of_valence_states_at_300_K_per_cm3": 8.9e+20, "distance_to_the_next_valence_band_of_its_spin_eV": 2.16}, "structure": {"cell": {"a": 12.579, "b": 5.981, "c": 7.572, "beta": 107.55}, "sites": [["Sm", "2a", 0, 0, 0], ["Sm", "4i", 0.304, 0, 0.1387], ["Sm", "4i", 0.3086, 0, 0.672], ["Nb", "4h", 0, 0.2355, 0.5], ["O", "4i", 0.0005, 0, 0.6915], ["O", "4i", 0.4992, 0, 0.6827], ["O", "8j", 0.1548, 0.2508, 0.0761], ["O", "8j", 0.1622, 0.2634, 0.5815]], "relaxed_in": "r²SCAN", "starting_structure": "a calculated one from the Open Quantum Materials Database"}, "ground_state": {"method": "r²SCAN", "program": "our DFT code", "energy_above_hull_meV_per_atom": 1, "magnetic_order_without_4f_moments": "antiferromagnetic"}, "notes_on_the_results": {"notes": ["Electrons: 2.66 mₑ along b, 4.43 along c and 340 normal to the bc plane, with a harmonic mean of 4.96. Their density-of-states mass, with all bands and valleys, is 11.0 mₑ. At the edge's own wavevector, the next band of its spin lies 0.62 eV higher. Among the states within 0.1 eV of the edge, that vertical distance falls to about 0.40 eV.", "Holes: 3.18 mₑ along b, 17.6 along c and 460 normal to the bc plane, with a harmonic mean of 8.03. Their density-of-states mass, with all bands and valleys, is 10.8 mₑ. At the edge's own wavevector, the next band of its spin lies 2.38 eV lower. Among the states within 0.1 eV of the edge, that vertical distance falls to about 2.16 eV.", "The gap of these bands, 0.95 eV, is well under HSE06's, 1.80, so their edges may be other states than the real ones, or have other shapes.", "The magnetic cell is twice as large as the crystal's primitive cell. That folds the bands, so the next band can be the same one, brought from another wavevector.", "The remaining notes are on the crystal's structure and ground state.", "Where a spin is spread over several atoms, as here, the gap in r²SCAN was typically about half of HSE06's in our tests."], "on_the_method": {"known_error": "We have no test on magnets or on bands as narrow as its electrons' and holes', whose masses depend strongly on the functional, and whose real carriers often hop as small polarons."}}, "run_times": {"this_property": ["Our DFT code, r²SCAN single point with band energies, 6 runs (38 atoms, 192 k-points, spin-polarised): from 3.4 min (bands at 1 k-point) to 8.0 min (bands at 320 k-points) on 16 vCPUs, summing to 36 min.", "BoltzTraP2, band interpolation and Boltzmann transport (38 atoms, 6 bands, 586 irreducible k-points): 5 s on 4 vCPUs (AMD EPYC).", "Together these used 9.7 vCPU-hours."]}}